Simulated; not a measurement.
{"formula": "Ba2Rh2Ge", "space_group": "C2/c", "property": "optical response and colour of a metal", "method": {"name": "r²SCAN", "program": "dft", "known_error": "In our tests on 21 metals, its reflectance near 633 nm missed the measured one by 4 percentage points in the median, but by 19 to 28 in copper, TiN and AuAl₂, and in an earlier test by 38 in VN."}, "notes": ["The spectrum is that of independent particles, without local fields or spin–orbit coupling. The free electrons' damping isn't calculated, but taken as 0.1 eV. The transitions between bands are smeared by 0.1 eV, and their lifetimes, which would smooth peaks and dips, are left out.", "A reflectance is a flat surface's at normal incidence, and the colour is that of its mirror reflection in daylight. They and ε are means over polarisations. The film is free-standing and has that mean ε, and the sunlight is AM1.5G. The sphere is far smaller than the wavelength, and a value for a range is a mean over photon energy.", "The lowest plasmon is taken as the first energy at which ε₁ rises through zero with an ε₂ under 2, or under 5 if that zero is sharp. The strongest peak of energy loss can lie far higher. Over 8 eV ε₁ often grazes zero, so the plasmon can be many eV wide, and another zero could have counted. Its energy hasn't been tested against measurement."], "values": {"unscreened_plasma_energy_of_free_electrons_eV": 2.62, "least_unscreened_plasma_energy_over_polarisations_eV": 1.83, "polarisation_of_plasmon_and_onset": "in the direction in which the crystal conducts best", "lowest_plasmon_eV": 10.72, "interband_onset_eV": null, "reflectance_percent": {"450 nm": 47, "550 nm": 48, "633 nm": 51, "650 nm": 50}, "permittivity_at_633_nm": {"ε1": 2.4, "ε2": 18}, "interband_ε2": {"0.5 eV": 31, "0.75 eV": 25, "1 eV": 31, "1.25 eV": 22, "1.5 eV": 17, "2 eV": 17, "3 eV": 12, "5 eV": 4.9}, "colour_CIELAB": {"L*": 75, "a*": 1, "b*": 2, "C*": 2}, "sunlight_absorbed_by_an_opaque_piece_percent": 49, "daylight_through_a_10_nm_film_percent": 29, "width_of_hyperbolic_range_eV": 0.0, "absorption_of_a_small_sphere_in_water_um2_per_um3": {"400 to 700 nm": 17, "700 to 1350 nm": 5.6}, "mean_interband_ε2_from_800_to_2500_nm": 25}, "structure": {"cell": {"a": 10.53, "b": 6.186, "c": 7.899, "beta": 102.65}, "sites": [["Ba", "8f", 0.1503, 0.1257, 0.1499], ["Rh", "8f", 0.1177, 0.378, 0.5076], ["Ge", "4e", 0, 0.5885, 0.25]], "relaxed_in": "r²SCAN", "starting_structure": "a calculated one from the Alexandria database"}, "ground_state": {"method": "r²SCAN", "program": "dft", "energy_above_hull_meV_per_atom": 53, "magnetic_order": "none"}, "notes_on_the_results": {"notes": ["The free electrons' plasma energy is 2.62 eV (3.3 at 11° from c, 2.5 at 24° from a and 1.8 along b). The plasmon is given for light polarised in the direction in which the crystal conducts best. That polarisation's ε₁ first rises through zero at 0.65 eV, but with an ε₂ of 35 that is too damped to count as a plasmon. The lowest zero that is sharp, or has little loss, is the plasmon at 10.72 eV.", "For light polarised in the direction in which the crystal conducts best, the ε₂ of the transitions between bands is already over 1 at 0.3 eV, the lowest energy that is looked at, so no onset is given. A clear window, in which it stays under 1 just above the plasmon, is looked for only where the plasmon lies under 5 eV.", "At 633 nm, by axis, ε is −5.3 + 16i at 29° from c, 5.9 + 15i along b and 6.7 + 22i at 41° from a. Depending on the polarisation, the reflectance runs from 43 to 57%, a contrast of 14 points.", "The absorption of a small sphere of it in water has no strong, clear peak between 0.5 and 5 eV, but rises to 91 μm² per μm³ by 5 eV. The sphere's plasmon needs ε₁ near −3.5 and a small ε₂.", "From 0.91 eV to 3.31 eV, ε₁ is negative for one polarisation and positive for another, and that is the widest of several such stretches. But to count as hyperbolic it has to be larger in size than ε₂ in both, and no such range is 0.05 eV wide. Within that stretch it comes nearest at 1.52 eV, where ε is −13 + 21i at 15° from c and 11 + 16i at 28° from a."]}, "run_times": {"this_property": ["r²SCAN single point with independent-particle optics (10 atoms, 240 k-points, 179 bands, k·p interpolation between the k-points): 76 s on 16 vCPUs (Intel Xeon)."]}}